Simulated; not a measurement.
{"series": "Ti on Sn's site in different crystals", "what_changes": "the host, in order of its band gap", "about": "These values are gathered from the members' own records, and the series may have further members that aren't given here. A pair of members is compared in the methods that have both. The methods disagree on it if two put it in opposite orders, each by more than any stated margin, and it's otherwise too close to tell if one is within that margin. Signs are counted likewise. A percentage is null where the mean size is within the margin. Agreement between methods doesn't show that they're right.", "quantities": [{"quantity": "formation energy from the elements at 0 K, with the Fermi level in mid-gap, in eV", "methods_and_checks": ["The guest comes from its element at 0 K, and any atom that it replaces returns to its own, so no compound limits their chemical potentials. The Fermi level is in the middle of HSE06's gap, and each method has its own lowest charge there. The elements have r²SCAN's structures and magnetic orders in each method, but for weak moments and moves worth under 0.05 eV, and any change that r²SCAN found in a larger supercell is added in each. Unless it's noted otherwise, the r²SCAN and rev-vdW-DF2 values are VASP's, shifted by our DFT code's difference from it on single points in r²SCAN. The HSE06 value comes from the same code and supercells as its levels, with no dispersion forces. The rev-vdW-DF2 value comes from single points in VASP on r²SCAN's structures and spins, at each charge within 0.5 eV of the lowest in r²SCAN. HSE06's and rev-vdW-DF2's formation energies haven't been checked against measurements."], "members": [{"member": "SnO (P4/nmm)", "r²SCAN+rVV10": -2.11, "rev-vdW-DF2": -1.76}, {"member": "SnO2 (P4_2/mnm)", "note": "HSE06's value rests on elemental Ti, and a hybrid is poorly suited to a metal with partly filled d bands.", "r²SCAN": -4.01, "HSE06": -4.12, "rev-vdW-DF2": -4.07}, {"member": "Zn2SnO4 (P4_122)", "r²SCAN": -4.26, "rev-vdW-DF2": -4.18}], "agreement": {"margin": 0.1, "all methods": {"on_each_member's_sign": {"agree": 3, "disagree": 0}, "on_each_pair's_order": {"agree": 1, "disagree": 0}}, "r²SCAN against rev-vdW-DF2": {"on_each_member's_sign": {"agree": 2, "disagree": 0}, "on_each_pair's_order": {"agree": 1, "disagree": 0}, "mean_difference": -0.01, "mean_absolute_difference_as_percent_of_the_mean_size": 1.7, "mean_absolute_difference_in_changes_between_members_as_percent_of_their_mean_size": 127.3}}}]}